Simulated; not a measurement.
{"film": "amorphous In–Ga–Zn oxide (In:Ga:Zn = 2:1:1)", "defect": "an added O₂ molecule", "series": "O₂ molecules in amorphous In–Ga–Zn oxide (In:Ga:Zn = 2:1:1), from site to site", "method": "Plane-wave PAW DFT in our DFT code, at the one k-point (¼, ¼, ¼) and at the film's own fixed lattice. r²SCAN found the structures, with the middle of a smooth cutoff at 330 eV in the searches and then at 540 eV. HSE06, DD-PBE0 and HISS are single points at those structures, at 510 eV. DD-PBE0 has 1/ε∞ = 0.267 of exact exchange, by the film's calculated ε∞, and HISS is a double range-separated hybrid. An even number of electrons was relaxed without spin, and then tested for a lower magnetic state in r²SCAN, but not in the hybrids. \"HSE06, relaxed\" is no single point, but has each structure converged again in HSE06. At each charge DFT relaxed starting structures about the site. Where a first round of those gave a form of the wanted sort, with an even number of electrons, a learned potential proposed more. The lowest form of that sort was taken, which needn't be the lowest in the cell. Where hops were searched, it then settled, step by step, into any lower minimum that it reaches with its charge kept, either over less than 0.2 eV or, if that minimum is no hop away, by a way no higher than its lowest hop. The film wasn't annealed about it. The two added O stay bonded: as a molecule at 0, a superoxide at −1 and a peroxide at −2. Unlike other even forms, the molecule was relaxed with spin, as a triplet, and has to keep at least 1.4 of its spin of 2 on its own atoms. Two separate added O may lie lower, and so may the charge −4, as two oxide ions. The first starts lay within about 3.5 Å of the chosen O, and were followed wherever they relaxed to. No dispersion correction was added, which would lower a molecule's energy in the film. Its turning and rattling are treated as harmonic vibrations, which is crude in a wide void. A formation energy has the Fermi level at the same method's conduction edge, counts O from ½O₂ at rest, and has Kumagai and Oba's correction for a charge's images. A level (q/q′) is the Fermi level at which those charges' lowest forms tie. Unless they say otherwise, levels are counted from the same method's conduction edge in the perfect cell, with its atoms at rest, so a positive one is in the band. The valence edge is that cell's highest filled level, and a level under it means that the holes would rather be in the band. Two charges' forms may lie at different places, and what is calculated from both then includes the energy of that move. The edges are from a 2×2×2 mesh through Γ. Electrons that spread over more than a quarter of the atoms are the band's, and give no value. Atoms' charges and spins, lengths and harmonic wavenumbers are r²SCAN's, the last with all but the defect's own atoms held. A free energy adds the ideal gases, those atoms' modes and an O₂'s spin states, less the chosen O's three modes for each O of the film that those atoms include or replace, and no other change in the film's vibrations or edges. To see whether the glass itself had relaxed, each of r²SCAN's forms was undone and relaxed, which can miss a gain. A form one hop away wasn't, and may include one. It's the end of a hop that was recorded, and others may end lower. In, Ga and Zn count as bonded to O, F or N within 2.65, 2.35 and 2.5 Å, and to Cl within 0.35 more. Two anions are bonded within 2.1 Å, or 2.3 with Cl. A metal's count of O leaves out an added O₂. Its bond to O is broken or made if it passes that length by 0.15 Å on both sides. Coordinates are in Å from the middle of the defect's anions, or from the O that has most of a lone hole, as are a form's distances to the chosen site and to other forms. The film's change leaves out any atom that is added or taken out, with its bonds.", "film's_making": "The film is modelled by 8 cubic, periodic and stoichiometric cells of 171 atoms, with no surface and no hydrogen of their own. A learned potential cooled each from a melt, at 10 K/ps from 1,900 to 700 K, at no pressure. r²SCAN relaxed the cells to zero pressure, though a cube keeps a shear stress of about 1 GPa, and aged them: it put a vacancy (neutral, and +2) or a proton at each O, or a hydride beside each metal atom, relaxed, undid that and relaxed again, and kept any form that was over 0.04 eV lower with no O–O or metal–metal bond. A wider search can still find lower ones. A sputtered or ALD film isn't made so, and its structure may differ.", "known_errors": "At 30 sites of ten such defects in three compositions, r²SCAN's search was repeated with up to twice the starts and other random shakes. Of their 55 forms, 51 kept their energy within 0.05 eV. The other four differed by 0.3 to 0.5 eV (20 to 35% of r²SCAN's mean gap), two each way, so a search can miss a lower form. In cells four times as large, relaxed again in r²SCAN at the lower cutoff and with no new search, 55 formation energies moved by 0.13 eV, and 39 levels by 0.12 (root mean squares; both about 9% of that gap). Those of charged added O, of two holes and of two trapped electrons moved by up to 0.5. At the same structures, 16 r²SCAN levels differed in VASP by 0.04 eV, and 47 formation energies by 0.08 (root mean squares; 3 and 6% of that gap). From each method's conduction edge, 27 two-electron levels of added O, and of N, F or Cl in an O's place, lay on average 0.60 eV higher in r²SCAN than in the RPA with G₀W₀'s edge, and 0.42 higher in HSE06 (20 and 14% of G₀W₀'s gap). DD-PBE0's and HISS's differed from the RPA's by 2 and 4% of it (root mean squares).", "lab_check": "No energy or level of this defect in an amorphous film was compared with a measurement, so those and their trends with composition are unchecked. We found no sound measured energy of a peroxide of In, Ga or Zn. In crystals, the enthalpies of making Li₂O₂, SrO₂ and BaO₂ from their metals' oxides and O₂ were compared with measured ones, at 298 K and with r²SCAN's harmonic modes. HSE06's were too high by 0.29 eV for each added O (a root mean square; 49% of their size), which misses our bar of 0.2 eV, DD-PBE0's by 49%, HISS's by 41% and r²SCAN's by 27%. HSE06's changes between metals were off by 17% of the measured changes, within our bar of 50%. HSE06's gap of amorphous InGaZnO₄ is 21% under measured ones, and DD-PBE0's and HISS's are 8 to 9% over.", "cell": {"atoms": "In36 Ga18 Zn18 O99", "side_Å": 12.94, "film's_density_g/cm³": 6.1}, "site": "cell 8, site 95, an O that was chosen beside its cell's widest void", "cell's_gap_eV": {"r²SCAN": 1.18, "HSE06": 2.25, "DD-PBE0": 3.1, "HISS": 3.16, "HSE06, relaxed": 2.33}, "calculated_static_permittivity_in_the_correction": 13.8, "charges": [{"charge": "0", "starting_structures": "28", "it_is": "a triplet O₂ molecule", "bonds": ["O–O at 1.211 Å"], "its_anions": [{"atom": "O", "its_metals_(and_how_many_O_each_has)": "Zn at 2.43 Å (4 O)", "Bader_charge_e": -0.07, "spin": 0.91}, {"atom": "O", "its_metals_(and_how_many_O_each_has)": "none", "Bader_charge_e": -0.03, "spin": 0.95}], "from_the_chosen_site_Å": 2.86, "film's_change": {"furthest_move": "O by 0.09 Å"}, "atoms_within_3.5_Å_xyz": "O -0.03 -0.24 -0.55; O 0.03 0.24 0.55; O -2.53 1.05 -0.24; Zn 1.74 0.14 -2.17; O 0.05 -2.89 0.32; O 0.05 -1.32 2.80; Zn 1.36 2.77 -0.30; O 2.74 1.20 -0.90; O 1.76 2.16 1.50; Zn -1.64 2.77 0.19; Ga -3.32 -0.58 0.41; O 2.04 -1.82 -2.04; O -0.24 3.22 -1.22; O -1.39 -1.63 -2.73", "its_own_atoms'_wavenumbers_cm⁻¹": [1547, 160, 138, 126, 118, 84], "formation_energy_eV": {"r²SCAN": 0.11, "HSE06": 0.47, "DD-PBE0": 0.45, "HISS": 0.38, "HSE06, relaxed": 0.45}, "to_add_for_a_free_energy_eV": {"against": "0.2 bar of O₂", "100 °C": 0.6, "250 °C": 0.82}}, {"charge": "−1", "starting_structures": "14, of which 1 shared their charge with a band, or had another spin on the molecule", "it_is": "a superoxide ion", "bonds": ["O–O at 1.325 Å"], "its_anions": [{"atom": "O", "its_metals_(and_how_many_O_each_has)": "Zn at 2.07 Å (4 O)", "Bader_charge_e": -0.35, "spin": 0.49}, {"atom": "O", "its_metals_(and_how_many_O_each_has)": "Zn at 2.12 Å (4 O), Zn at 2.35 Å (4 O)", "Bader_charge_e": -0.43, "spin": 0.43}], "from_the_chosen_site_Å": 3.38, "film's_change": {"furthest_move": "Zn by 0.25 Å"}, "its_own_atoms'_wavenumbers_cm⁻¹": [1186, 351, 281, 232, 194, 134], "highest_filled_Kohn–Sham_level,_where_it's_over_the_valence_edge_and_lies_at_the_defect,_from_the_conduction_edge_eV": {"r²SCAN": -0.07, "HSE06": -1.28, "DD-PBE0": -2.16, "HISS": -2.34, "HSE06, relaxed": -1.15}, "formation_energy_eV": {"r²SCAN": 0.19, "HSE06": 0.36, "DD-PBE0": -0.03, "HISS": -0.17, "HSE06, relaxed": 0.31}, "of_which_the_images'_correction_in_r²SCAN_eV": 0.1, "to_add_for_a_free_energy_eV": {"against": "0.2 bar of O₂", "100 °C": 0.69}}, {"charge": "−2", "starting_structures": "58", "it_is": "a peroxide ion", "bonds": ["O–O at 1.504 Å"], "its_anions": [{"atom": "O", "its_metals_(and_how_many_O_each_has)": "Zn at 2.00 Å (3 O), In at 2.20 Å (5 O)", "Bader_charge_e": -0.75}, {"atom": "O", "its_metals_(and_how_many_O_each_has)": "Ga at 1.88 Å (3 O)", "Bader_charge_e": -0.68}], "from_the_chosen_site_Å": 4.37, "film's_change": {"furthest_move": "O by 3.15 Å", "move_over_0.5_Å": "5 O, 2 Zn and 1 Ga", "bonds_broken": "4 In–O, 1 Ga–O and 4 Zn–O", "bonds_made": "2 In–O, 2 Ga–O and 5 Zn–O"}, "atoms_within_3.5_Å_xyz": "O -0.34 0.67 0.07; O 0.34 -0.67 -0.07; Ga -1.04 -1.74 0.62; In -1.59 0.40 -1.72; Zn 0.85 2.22 0.50; O -2.55 -1.07 -0.31; O -1.35 -1.15 2.38; In -0.88 0.95 2.95; O 0.18 0.94 -3.15; O 0.70 2.21 2.42; O 1.96 2.46 -1.15; O -2.81 1.79 -0.70", "its_own_atoms'_wavenumbers_cm⁻¹": [857, 518, 446, 278, 184, 142], "highest_filled_Kohn–Sham_level,_where_it's_over_the_valence_edge_and_lies_at_the_defect,_from_the_conduction_edge_eV": {"HSE06, relaxed": -2.0}, "formation_energy_eV": {"r²SCAN": -0.58, "HSE06": -0.48, "DD-PBE0": -1.22, "HISS": -1.36, "HSE06, relaxed": -0.55}, "of_which_the_images'_correction_in_r²SCAN_eV": 0.27, "to_add_for_a_free_energy_eV": {"against": "0.2 bar of O₂"}}], "between_the_charges'_forms_in_r²SCAN_Å": {"0 and −1": 0.5, "0 and −2": 2.4, "−1 and −2": 2.3}, "levels_from_the_conduction_edge_eV": {"(0/−2)": {"r²SCAN": -0.34, "HSE06": -0.47, "DD-PBE0": -0.84, "HISS": -0.87, "HSE06, relaxed": -0.5}, "(0/−1)": {"r²SCAN": 0.09, "HSE06": -0.11, "DD-PBE0": -0.48, "HISS": -0.55, "HSE06, relaxed": -0.14}, "(−1/−2)": {"r²SCAN": -0.77, "HSE06": -0.83, "DD-PBE0": -1.2, "HISS": -1.19, "HSE06, relaxed": -0.86}}, "correlation_energy_U,_the_second_electron's_level_less_the_first's_eV": {"r²SCAN": -0.86, "HSE06": -0.72, "DD-PBE0": -0.72, "HISS": -0.64, "HSE06, relaxed": -0.72}, "stablest_of_these_charges_at_the_conduction_edge,_before_any_hop": {"r²SCAN": "−2", "HSE06": "−2", "DD-PBE0": "−2", "HISS": "−2", "HSE06, relaxed": "−2"}, "those_methods_agree_on_it": true, "notes": ["At charge −1, in r²SCAN, the highest filled level lies over the conduction edge or within 0.3 eV of it, so in a larger cell the band may take its electrons."], "note_on_the_runs": "A run of rough relaxations has up to four, with the time of all and the steps of the longest.", "run_times": ["rough r²SCAN relaxations of a search, in our DFT code, 8 runs (171 to 173 atoms): 51 to 1,465 s each on 8 vCPUs (AMD EPYC, Intel Xeon).", "rough r²SCAN relaxations of a search, in our DFT code, 35 runs (171 to 173 atoms): 94 to 1,887 s each on 4 vCPUs (AMD EPYC, Intel Xeon).", "relaxations with a learned potential, and not DFT, 2 runs (173 atoms): 6 to 8 s each on one shared H100.", "r²SCAN relaxation and single point, in our DFT code (173 atoms): 789 s on 16 vCPUs (Intel Xeon).", "single points in HSE06, DD-PBE0, HISS, with the search for lower states, in our DFT code, 3 runs (173 atoms): 43 to 285 s each on one H100.", "HSE06 relaxation and single point, in our DFT code, 3 runs (173 atoms): 25 to 83 s each on one H100.", "r²SCAN force constants by finite differences, in our DFT code, 4 runs (171 to 173 atoms): 479 to 2,210 s each on 8 vCPUs (AMD EPYC, Intel Xeon).", "r²SCAN relaxation and single point, in our DFT code, 4 runs (171 to 173 atoms): 231 to 804 s each on 8 vCPUs (AMD EPYC, Intel Xeon).", "the molecule O₂ in each method, in our DFT code (2 atoms): 291 s on 8 vCPUs (AMD EPYC).", "single points in HSE06, DD-PBE0, HISS, with the search for lower states, in our DFT code (171 atoms): 50 s on one H200.", "HSE06 relaxation and single point, in our DFT code (171 atoms): 29 s on one H200.", "single points in r²SCAN, HSE06, DD-PBE0, HISS, with the search for lower states, in our DFT code (171 atoms): 142 s on one H100.", "single points in HSE06, with the search for lower states, in our DFT code (171 atoms): 44 s on one H200."]}